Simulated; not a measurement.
{"formula": "C10H10N4O2", "space_group": "P-1", "property": "electric field gradients and quadrupole couplings", "method": {"name": "r²SCAN+rVV10", "program": "dft", "known_error": "In our tests on 74 crystals, 83 quadrupole couplings of various elements lay typically 10% from the measured ones, and within 25% four times in five, though small ones can be far off."}, "notes": ["The gradients are for atoms at rest. Vzz is the tensor's principal value of largest size. A coupling is the size of eQVzz/h, for the isotope's tabulated quadrupole moment Q (Stone, IAEA, INDC(NDS)-0833, 2021). A site's number counts its element's sites in the structure's order.", "Our tests had no ²H, and no ¹⁴N in a molecule. Where water or a CH₃, NH₃ or NH₄ group turns, a measured coupling is an average, and can be far smaller.", "The remaining notes are on the crystal's structure and ground state.", "In a crystal of molecules, the gap in r²SCAN+rVV10 was typically 35 to 45% narrower than by G₀W₀ in our tests."], "structure": {"cell": {"a": 6.979, "b": 8.459, "c": 8.747, "alpha": 96.4, "beta": 108.3, "gamma": 99.73}, "sites": [["C", "2i", 0.0101, 0.185, 0.2991], ["C", "2i", 0.1142, 0.7799, 0.8526], ["C", "2i", 0.2282, 0.9175, 0.9815], ["C", "2i", 0.3392, 0.1664, 0.1059], ["C", "2i", 0.3808, 0.3357, 0.1519], ["C", "2i", 0.3838, 0.6958, 0.5869], ["C", "2i", 0.4228, 0.7692, 0.1963], ["C", "2i", 0.4231, 0.8639, 0.6303], ["C", "2i", 0.4358, 0.0693, 0.2145], ["C", "2i", 0.48, 0.5978, 0.6931], ["H", "2i", 0.0344, 0.4109, 0.7522], ["H", "2i", 0.0573, 0.1952, 0.6297], ["H", "2i", 0.0866, 0.1629, 0.8086], ["H", "2i", 0.2743, 0.6372, 0.4681], ["H", "2i", 0.2891, 0.687, 0.2035], ["H", "2i", 0.3056, 0.4106, 0.069], ["H", "2i", 0.3452, 0.9371, 0.5469], ["H", "2i", 0.4415, 0.4673, 0.651], ["H", "2i", 0.4902, 0.7054, 0.1181], ["H", "2i", 0.4633, 0.1889, 0.6817], ["O", "2i", 0.0077, 0.5236, 0.7345], ["O", "2i", 0.0232, 0.2284, 0.7263], ["N", "2i", 0.109, 0.1621, 0.4245], ["N", "2i", 0.1259, 0.6305, 0.8694], ["N", "2i", 0.2112, 0.0684, 0.9618], ["N", "2i", 0.3621, 0.9108, 0.1317]], "relaxed_in": "r²SCAN+rVV10", "starting_structure": "a measured one from the Crystallography Open Database"}, "values": {"sites": {"C1": {"Vzz_1e21_V_per_m2": -3.49, "asymmetry": 0.04}, "C2": {"Vzz_1e21_V_per_m2": 1.31, "asymmetry": 0.71}, "C3": {"Vzz_1e21_V_per_m2": -1.52, "asymmetry": 0.07}, "C4": {"Vzz_1e21_V_per_m2": -2.1, "asymmetry": 0.45}, "C5": {"Vzz_1e21_V_per_m2": 2.48, "asymmetry": 0.3}, "C6": {"Vzz_1e21_V_per_m2": 2.93, "asymmetry": 0.08}, "C7": {"Vzz_1e21_V_per_m2": 3.84, "asymmetry": 0.06}, "C8": {"Vzz_1e21_V_per_m2": 2.26, "asymmetry": 0.38}, "C9": {"Vzz_1e21_V_per_m2": -2.72, "asymmetry": 0.13}, "C10": {"Vzz_1e21_V_per_m2": 2.69, "asymmetry": 0.06}, "H1": {"Vzz_1e21_V_per_m2": 1.99, "asymmetry": 0.25, "isotope": "2H", "quadrupole_coupling_size_MHz": 0.137, "highest_NQR_line_MHz": 0.112}, "H2": {"Vzz_1e21_V_per_m2": 3.84, "asymmetry": 0.11, "isotope": "2H", "quadrupole_coupling_size_MHz": 0.266, "highest_NQR_line_MHz": 0.207}, "H3": {"Vzz_1e21_V_per_m2": 2.76, "asymmetry": 0.16, "isotope": "2H", "quadrupole_coupling_size_MHz": 0.191, "highest_NQR_line_MHz": 0.15}, "H4": {"Vzz_1e21_V_per_m2": 2.91, "asymmetry": 0.05, "isotope": "2H", "quadrupole_coupling_size_MHz": 0.201, "highest_NQR_line_MHz": 0.153}, "H5": {"Vzz_1e21_V_per_m2": 2.76, "asymmetry": 0.08, "isotope": "2H", "quadrupole_coupling_size_MHz": 0.191, "highest_NQR_line_MHz": 0.147}, "H6": {"Vzz_1e21_V_per_m2": 2.83, "asymmetry": 0.07, "isotope": "2H", "quadrupole_coupling_size_MHz": 0.196, "highest_NQR_line_MHz": 0.15}, "H7": {"Vzz_1e21_V_per_m2": 2.82, "asymmetry": 0.07, "isotope": "2H", "quadrupole_coupling_size_MHz": 0.195, "highest_NQR_line_MHz": 0.15}, "H8": {"Vzz_1e21_V_per_m2": 2.91, "asymmetry": 0.07, "isotope": "2H", "quadrupole_coupling_size_MHz": 0.201, "highest_NQR_line_MHz": 0.154}, "H9": {"Vzz_1e21_V_per_m2": 2.75, "asymmetry": 0.09, "isotope": "2H", "quadrupole_coupling_size_MHz": 0.19, "highest_NQR_line_MHz": 0.147}, "H10": {"Vzz_1e21_V_per_m2": 2.72, "asymmetry": 0.1, "isotope": "2H", "quadrupole_coupling_size_MHz": 0.188, "highest_NQR_line_MHz": 0.146}, "O1": {"Vzz_1e21_V_per_m2": 19.7, "asymmetry": 0.24, "isotope": "17O", "quadrupole_coupling_size_MHz": 12.2, "highest_NQR_line_MHz": 3.62}, "O2": {"Vzz_1e21_V_per_m2": -13.1, "asymmetry": 0.77, "isotope": "17O", "quadrupole_coupling_size_MHz": 8.13, "highest_NQR_line_MHz": 2.23}, "N1": {"Vzz_1e21_V_per_m2": -7.76, "asymmetry": 0.07, "Vzz_axis": "towards a neighbouring C", "isotope": "14N", "quadrupole_coupling_size_MHz": 3.84, "highest_NQR_line_MHz": 2.95}, "N2": {"Vzz_1e21_V_per_m2": -11.7, "asymmetry": 0.25, "Vzz_axis": "at 40° to its shortest bond (to C)", "isotope": "14N", "quadrupole_coupling_size_MHz": 5.76, "highest_NQR_line_MHz": 4.68}, "N3": {"Vzz_1e21_V_per_m2": -6.01, "asymmetry": 0.52, "Vzz_axis": "at 54° to its shortest bond (to C)", "isotope": "14N", "quadrupole_coupling_size_MHz": 2.97, "highest_NQR_line_MHz": 2.62}, "N4": {"Vzz_1e21_V_per_m2": -6.64, "asymmetry": 0.09, "Vzz_axis": "at 90° to its shortest bond (to C)", "isotope": "14N", "quadrupole_coupling_size_MHz": 3.28, "highest_NQR_line_MHz": 2.53}}}, "ground_state": {"method": "r²SCAN+rVV10", "program": "dft", "energy_above_hull_meV_per_atom": 278, "magnetic_order": "none"}, "notes_on_the_results": {"notes": ["By Löwdin's projections, N1's p orbital along the axis of Vzz holds 1.48 electrons, and the two across it 1.11 each on average; N2's p orbital along the axis of Vzz holds 1.53 electrons, and the two across it 1.01 each on average; N4's p orbital along the axis of Vzz holds 1.50 electrons, and the two across it 1.19 each on average. These counts move charge from anions to cations, so they compare only between sites with like neighbours, and to about 0.03 electron. In our tests such counts followed large changes of a gradient, but not always those of about 10%.", "The remaining notes are on the crystal's structure and ground state.", "Its volume ends 6% smaller than in the measured structure from which it began. The calculation leaves out thermal and zero-point expansion."]}, "run_times": {"this_property": ["r²SCAN+rVV10 single point with electric field gradients (52 atoms, 96 k-points): 44 s on 16 vCPUs (Intel Xeon).", "r²SCAN+rVV10 single point (52 atoms, 96 k-points): 45 s on 16 vCPUs (Intel Xeon).", "Together these used 24 vCPU-minutes."]}}